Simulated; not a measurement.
{"step": "Ir(EtCp)(chd)* → Ir(EtCp)* + chd*", "covered_by": "NH*, 6 in the cell, or 3.7 a nm²", "abbreviations": {"EtCp": "ethylcyclopentadienyl, C7H9", "chd": "1,3-cyclohexadiene, C6H8"}, "face": "Ir(111)", "about": "Part of a network of reactions for the thermal atomic layer deposition of Ir on itself. The slab was cut from the crystal at rev-vdW-DF2's lattice (a = 3.859 Å), and is 11.1 Å thick, with its lowest 67% of atoms held. In rev-vdW-DF2's tests of this slab with Cl, CO and an adatom, a finer k-mesh than the energies' moved an energy of adsorption by up to 0.02 eV (1.0%), a wider cell (where the site was the same) by 0.05 eV (2.3%), and more held layers by 0.06 eV (2.9%), where the percentages are of those energies' mean size.", "method": "Plane-wave PAW DFT in our DFT code. rev-vdW-DF2 made the structures and vibrations, from starts that learned potentials proposed, and r²SCAN+rVV10, optB88-vdW and RPBE are single points on those structures. optB88-vdW is close kin to rev-vdW-DF2, so their agreement shows little. RPBE has no dispersion, so it binds large fragments too weakly, to the slab and to each other. A star marks what is adsorbed. Energies are electronic, with no zero-point energy unless they say so. PET-MAD ran with D3 dispersion. The slab is Ir150, with its lowest 100 atoms held, in a cell of 1.61 nm² by 32.5 Å, with a dipole correction. Its k-mesh is 2×2 shifted for structures and 3×3 shifted for energies, which are extrapolated from a Gaussian smearing of 0.2 eV. Each energy had a search for lower electronic states. rev-vdW-DF2's also tested for a magnet, and the other methods have spin only where it found one. In a bond or a structure the slab's atoms are marked (s) and the layer's (l), and z is from the slab's highest atom under the layer alone. Atoms count as bonded within 1.22 times the sum of their covalent radii plus 0.1 Å, and hollows of different stacking aren't told apart. Wavenumbers are with the slab held still, so by the reduced mass the stretch of a bond to one of its atoms is too low, by up to about half where that atom is much the lighter. The layer is held still too, so the stretch of a heavy atom's bond to one of its light atoms can be several times too low. The layer's copies are spectators, and whatever the equation names is added to them. Every structure has that same count, which stay whole on the slab but are arranged anew, and its energy is taken against the layer alone, as its own search arranged it, which needn't be the lowest way. What is added can squeeze the spectators into the rest of a small cell, which can cost more than on a wide face at this coverage. Only a metal atom that is added, bare or in a complex, may bond to spectators, and not if one of its ligands is their like. Any other bond to one counts as another species, and so as another step. Whether such a layer would form, or last at a process's temperature, isn't tested here. Each reactant and product is at its lowest found, in a cell of its own with the whole layer. But Ir(EtCp)(chd)* was sought by landing the free molecule, so a lower form may lie behind a barrier. A path may pass through such a form, and the values still count from the given one.", "the_layer_alone_in_rev-vdW-DF2": {"copies_by_their_bonds": {"N to 3 Ir": 6}}, "search": "The learned potential PET-MAD began 32 scans, tried tops in 32 further arrangements of the spectators, and refined the lowest. DFT tried 2 of its lowest paths, and a lower one may exist. Moves between sites, of the spectators too, are taken to be faster than the step.", "known_errors": ["Against 15 barriers of small molecules on Ru, Rh, Ir and NiAl, derived from measurements (three are those of functionals that match molecular beams, one of them RPBE), the mean absolute error was 0.41 eV (46% of the mean size) in rev-vdW-DF2, 0.50 (55%) in r²SCAN+rVV10, 0.35 (39%) in optB88-vdW and 0.16 (18%) in RPBE. On average rev-vdW-DF2 put the 7 from the gas 0.56 eV (77%) too low, the 5 splittings on the surface 0.29 eV (31%) too low and the 3 recombinations 0.28 eV (22%) too high. In rev-vdW-DF2, 29 differences between them of over 0.2 eV (0.87 on average) were 58% off, and 86% had the right sign. So rev-vdW-DF2 missed our pass mark (0.2 eV and 25%, with differences under 50% off and 85% right in sign). RPBE met it. Trends between faces are barely tested. No measured case had a halogen, a precursor or a large ligand, or was on Mo or a silicide.", "In all 26 whole reactions that were checked against tabulated enthalpies (of metal halides, carbonyls and RuO₄), all four methods put the way from the gaseous precursor to the film too far uphill, by a mean 1.6 to 1.9 eV a molecule (47% to 57% of the mean size). Their spread doesn't show this error, and how it's shared among the steps is unknown.", "That check is of clean faces. Among spectators only two values were checked, water's binding among O on Ru and CO's barrier to burning among O on Rh (with 0.44 of a layer, against the measured 0.5), and the mean absolute error was 0.18 eV (20% of the mean size) in rev-vdW-DF2, 0.33 (37%) in r²SCAN+rVV10, 0.18 (21%) in optB88-vdW and 0.27 (30%) in RPBE. These are too few for a pass.", "A lower arrangement may exist. A fragment that is no step's reactant has seldom had such a start.", "Of 161 random states and tops on covered faces, a search twice as long from another seed found one lower by over 0.1 eV for 29 (18%), by 1.12 eV at most, and only a higher one for 25. It found one for 1 of the 2 that had none.", "In 14 random cases with no spin in the narrower cells, VASP's r²SCAN+rVV10 gave the saddles' heights over their two ends within 0.008 eV of this program's on average (1.0% of their mean size), and 0.04 eV at worst."], "outcome": "The top is a saddle that was converged on DFT's forces, with a negative curvature along its mode. DFT relaxations from its two sides gave the structures before and after it. Those could stop at 0.05 eV/Å, so either may be a shelf and no true minimum. It's the highest point of a path of several stages, not all of which DFT followed. The reactants are still whole on both sides of this saddle, so it only changes how they're bound. A further search went on from there towards the products, and its top lies 2.37 eV lower in rev-vdW-DF2.", "top_above_the_reactants_eV": {"covered": {"rev-vdW-DF2": 1.6, "r²SCAN+rVV10": 1.66, "optB88-vdW": 1.5, "RPBE": 1.76, "range": "0.26 eV, 16% of their mean size (0.16 eV without RPBE)"}}, "top_above_the_free_molecule_eV": {"covered": {"rev-vdW-DF2": 0.66, "r²SCAN+rVV10": 0.5, "optB88-vdW": 0.35, "RPBE": 2.01, "range": "1.66 eV, 189% of their mean size (0.31 eV without RPBE)", "signs": "agree"}}, "rates": {"about": "By transition-state theory, at kT/h over the highest in free energy of the top and the two sides, with no tunnelling, diffusion or count of equivalent paths. Where two fragments meet, a constant is per site, and is to be multiplied by both coverages. The adsorbate's atoms vibrate harmonically on a rigid slab, with imaginary modes and those under 50 cm⁻¹ raised to that, which understates the entropy of what is loosely bound. They leave out the layer's own vibrations and the entropy of its arrangements. The products apart have no energy here, so no rise to them is counted.", "°C": [200, 300, 400], "forward": {"rev-vdW-DF2_zero_point_change_to_the_top_eV": -0.1, "rev-vdW-DF2_prefactor_over_the_top_at_300_°C_per_s": "2.8e+13", "log10_rate_constant_per_s": {"rev-vdW-DF2": [-2.6, 0.3, 2.3], "r²SCAN+rVV10": [-3.3, -0.3, 1.8], "optB88-vdW": [-1.5, 1.2, 3.1], "RPBE": [-4.3, -1.2, 1.1], "range": [2.8, 2.4, 2.0], "range_without_RPBE": [1.8, 1.5, 1.3]}}, "from_the_gas": {"about": "Of an ideal gas that is trapped at every collision, and then either leaves or takes this step, on 15 sites a nm². It assumes a free way to where the path begins, which may be a ready hole in the layer, so the real chance may be orders of magnitude lower.", "collisions_per_site_and_s_at_10_Pa": [4200.0, 3800.0, 3500.0], "log10_chance_per_collision_if_the_way_in_is_free": {"rev-vdW-DF2": [-11.2, -9.8, -8.9], "r²SCAN+rVV10": [-9.4, -8.4, -7.7], "optB88-vdW": [-7.9, -7.1, -6.6], "RPBE": [-25.6, -21.7, -19.0], "range": [17.7, 14.6, 12.4], "range_without_RPBE": [3.3, 2.7, 2.3]}}}, "in_rev-vdW-DF2": {"apart": {"Ir(EtCp)(chd)*": "it lies clear of the slab"}, "along_the_path": {"before": {"eV_against_the_top_on_the_structures_mesh": -1.59, "parting_Ir1–C30_Å": 2.15, "bonded": "no bond to the slab"}, "top": {"eV_against_the_top_on_the_structures_mesh": 0.0, "parting_Ir1–C30_Å": 2.09, "bonded": "no bond to the slab"}, "after": {"eV_against_the_top_on_the_structures_mesh": -1.61, "parting_Ir1–C30_Å": 2.16, "bonded": "Ir to 3 Ir"}}, "at_the_top": {"bonds_to_the_slab_Å": "none, and the nearest contact is 2.48 Å", "own_bonds_Å": {"C2–C6": 1.52, "Ir1–C9": 2.19, "C6–C9": 1.49, "Ir1–C10": 2.21, "C9–C10": 1.47, "Ir1–C12": 2.26, "C10–C12": 1.41, "Ir1–C14": 2.13, "C12–C14": 1.46, "Ir1–C16": 2.24, "C9–C16": 1.42, "C14–C16": 1.44, "Ir1–C18": 2.1, "C18–C20": 1.47, "C20–C22": 1.35, "C22–C24": 1.51, "C24–C27": 1.53, "Ir1–C30": 2.09, "C18–C30": 1.46, "C27–C30": 1.52}, "bader_charge_e": 0.03, "bader_charges_e": {"Ir1": 0.4, "C2": 0.03, "C6": 0.06, "C9": -0.06, "C10": -0.1, "C12": -0.09, "C14": -0.08, "C16": -0.08, "C18": -0.2, "C20": -0.04, "C22": -0.06, "C24": 0.05, "C27": 0.06, "C30": -0.16}, "work_function_eV": {"the_layer_alone": 4.24, "with_it": 3.94}, "wavenumbers_cm-1": "125i 14 23 32 37 43 47 57 75 76 98 149 157 213 237 264 299 359 368 385 411 458 484 494 532 548 592 619 679 735 755 765 783 795 805 821 863 880 883 892 896 918 949 962 984 999 1014 1018 1040 1042 1044 1054 1084 1132 1160 1175 1213 1217 1244 1277 1296 1301 1317 1324 1349 1355 1365 1375 1386 1393 1412 1428 1442 1446 1464 1585 2822 2856 2858 2880 2899 2927 2939 2947 2953 2995 2997 3032 3062 3068 3117 3149 3157", "to_the_nearest_spectators_Å": ["H4–H(l) 2.43", "H31–H(l) 2.56", "H4–H(l) 2.74"], "structure_Å": "Ir1 0.00 0.00 4.07; C2 -2.55 2.85 4.04; H3 -2.78 3.02 5.11; H4 -3.12 3.58 3.45; H5 -1.48 3.02 3.89; C6 -2.92 1.43 3.60; H7 -2.77 1.33 2.51; H8 -4.00 1.24 3.76; C9 -2.16 0.34 4.28; C10 -1.94 -0.99 3.68; H11 -2.26 -1.25 2.67; C12 -1.26 -1.80 4.60; H13 -0.95 -2.84 4.46; C14 -0.93 -0.95 5.73; H15 -0.35 -1.26 6.60; C16 -1.61 0.31 5.59; H17 -1.60 1.13 6.30; C18 1.90 0.19 3.18; H19 1.88 0.05 2.08; C20 2.84 -0.63 3.93; H21 3.16 -1.57 3.48; C22 3.30 -0.28 5.16; H23 3.99 -0.93 5.69; C24 2.82 0.97 5.86; H25 3.63 1.39 6.48; H26 2.02 0.69 6.57; C27 2.30 2.04 4.89; H28 3.18 2.55 4.44; H29 1.74 2.81 5.44; C30 1.47 1.46 3.76; H31 1.10 2.20 3.03; H(l) -1.40 4.80 2.25; H(l) 2.72 4.01 2.23; H(l) -5.51 4.06 2.20"}}, "notes": ["Ir(EtCp)(chd)* is bound differently on the clean face (C to 1 Ir), so the two faces' values are of unlike states.", "The clean face's top is no saddle.", "The two faces' tops are bound in unlike ways, so their difference includes a change of path.", "In RPBE the reactant lies above the free molecule at this structure, so barriers and rates from that state mean little there."], "run_times": ["a search for a fragment's layers with the learned potential PET-MAD (200 atoms): 5,851 s on 16 vCPUs (AMD EPYC).", "anneals by molecular dynamics, and relaxations with a learned potential, and not DFT (162 atoms): 202 s on one shared H100.", "relaxations with a learned potential, and not DFT (162 atoms): 1 s on one shared H100.", "rev-vdW-DF2 relaxation of a slab in our DFT code, 5 runs (162 atoms): 219 to 763 s each on 16 vCPUs (AMD EPYC, Intel Xeon).", "a run of our DFT code that needed more memory, 3 runs (162 to 193 atoms): 325 to 464 s each on 16 vCPUs (AMD EPYC, Intel Xeon).", "rev-vdW-DF2 single point on a slab in our DFT code, with a search for lower electronic states, 3 runs (162 to 193 atoms): 862 to 1,283 s each on 32 vCPUs (AMD EPYC).", "a search for a fragment's poses with the learned potential PET-MAD (181 atoms): 1,815 s on 16 vCPUs (AMD EPYC).", "a search for a step's saddles with the learned potential PET-MAD, 3 runs (181 to 193 atoms): 5,609 to 6,930 s each on 16 vCPUs (AMD EPYC, Intel Xeon).", "a search for a fragment's poses among spectators with the learned potential PET-MAD (193 atoms): 760 s on 16 vCPUs (AMD EPYC).", "rev-vdW-DF2 search for a saddle and its ends in our DFT code, with the learned potential PET-MAD choosing the steps, 2 runs (193 atoms): 4,736 to 9,526 s each on 16 vCPUs (AMD EPYC, Intel Xeon).", "r²SCAN+rVV10 single point on a slab in our DFT code, with a search for lower electronic states, 2 runs (162 to 193 atoms): 1,064 to 1,132 s each on 16 vCPUs (AMD EPYC).", "optB88-vdW single point on a slab in our DFT code, with a search for lower electronic states, 2 runs (162 to 193 atoms): 295 to 465 s each on 16 vCPUs (AMD EPYC).", "RPBE single point on a slab in our DFT code, with a search for lower electronic states, 2 runs (162 to 193 atoms): 247 to 280 s each on 16 vCPUs (AMD EPYC).", "rev-vdW-DF2 single point on a slab in our DFT code, with a search for lower electronic states (162 atoms): 137 s on 16 vCPUs (AMD EPYC).", "rev-vdW-DF2 force constants of an adsorbate by finite differences in our DFT code, 6 runs (193 atoms): 2,122 to 8,195 s each on 16 vCPUs (AMD EPYC, Intel Xeon)."]}